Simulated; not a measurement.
{"formula": "Cs3Mg2PaS6", "space_group": "C2/m", "property": "electric field gradients and quadrupole couplings", "method": {"name": "r²SCAN+rVV10", "program": "dft", "known_error": "In our tests on 74 crystals, 83 quadrupole couplings of various elements lay typically 10% from the measured ones, and within 25% four times in five, though small ones can be far off."}, "notes": ["The gradients are for atoms at rest. Vzz is the tensor's principal value of largest size. A coupling is the size of eQVzz/h, for the isotope's tabulated quadrupole moment Q (Stone, IAEA, INDC(NDS)-0833, 2021). A site's number counts its element's sites in the structure's order. The gradients are calculated with harder PAW data than usual, which can change the gradients at elements other than Pa by about a tenth.", "Spin–orbit coupling is left out, which can move the gradients at and beside Pa. In our tests it moved some heavy elements' by next to nothing, and Bi's in Bi₂Se₃ by over half.", "The remaining notes are on the crystal's structure and ground state.", "Few compounds of Pa have been made, so a missing competing phase is likelier than usual.", "The gap in r²SCAN+rVV10 is typically 20 to 30% too narrow, by our tests.", "With spin–orbit coupling a gap in r²SCAN+rVV10 is usually too narrow, so it needn't be nearer the real one than the gap without."], "values": {"sites": {"Cs1": {"Vzz_1e21_V_per_m2": -21.5, "asymmetry": 0.0, "isotope": "133Cs", "quadrupole_coupling_size_MHz": 1.78, "highest_NQR_line_MHz": 0.382}, "Cs2": {"Vzz_1e21_V_per_m2": -21.4, "asymmetry": 0.0, "isotope": "133Cs", "quadrupole_coupling_size_MHz": 1.77, "highest_NQR_line_MHz": 0.38}, "Mg": {"Vzz_1e21_V_per_m2": 0.23, "asymmetry": 0.35, "isotope": "25Mg", "quadrupole_coupling_size_MHz": 1.12, "highest_NQR_line_MHz": 0.328}, "Pa": {"Vzz_1e21_V_per_m2": 15.8, "asymmetry": 0.05, "Vzz_axis": "at 58° to its shortest bond (to S)"}, "S1": {"Vzz_1e21_V_per_m2": -1.6, "asymmetry": 0.2, "isotope": "33S", "quadrupole_coupling_size_MHz": 2.68, "highest_NQR_line_MHz": 1.35}, "S2": {"Vzz_1e21_V_per_m2": -1.57, "asymmetry": 0.32, "isotope": "33S", "quadrupole_coupling_size_MHz": 2.63, "highest_NQR_line_MHz": 1.34}}}, "structure": {"cell": {"a": 6.796, "b": 11.783, "c": 8.307, "beta": 105.76}, "sites": [["Cs", "2a", 0, 0, 0], ["Cs", "4g", 0, 0.33, 0], ["Mg", "4h", 0, 0.1665, 0.5], ["Pa", "2d", 0, 0.5, 0.5], ["S", "4i", 0.2283, 0, 0.6788], ["S", "8j", 0.2251, 0.3343, 0.677]], "relaxed_in": "r²SCAN+rVV10", "starting_structure": "a calculated one from the Alexandria database"}, "ground_state": {"method": "r²SCAN+rVV10", "program": "dft", "energy_above_hull_meV_per_atom": 19, "magnetic_order": "none"}, "run_times": {"this_property": ["r²SCAN+rVV10 single point with electric field gradients (12 atoms, 120 k-points, 800 eV cutoff): 52 s on 16 vCPUs (Intel Xeon)."]}}